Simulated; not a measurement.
{"formula": "Sc2Ir3Ga5", "space_group": "Cmc2_1", "property": "relaxed structure and formation energy", "method": {"name": "r²SCAN", "program": "our DFT code", "known_error": "On alloys and other crystals with few anions or none in our tests, it missed measured formation enthalpies by 0.05 eV per atom and volumes by 1.5% on average. Its competing phases and elements may have used any of our builds. Put on one zero, their energies agreed within 0.13 meV per atom in nine of ten, but about one magnetic run in fifty ended in another state."}, "notes": ["The values with spin–orbit coupling rest on a further run, with no atom moved. All the others leave it out. In our tests on six compounds, our DFT code and VASP differed by 0.01 eV per atom on average in the coupling's effect on the formation energy.", "The hull is built from a list of measured and predicted phases of these elements, in the same method. Most of those were relaxed by a learned potential and then loosely by DFT, which in a few left the potential's cell as it was.", "In our tests the cohesive energies of 22 transition metals missed by 0.4 eV per atom on average, and a compound carries its elements' errors in proportion.", "The states at the Fermi level are averaged over about 0.1 eV.", "A label such as Sc1 counts that element's sites, in the structure's order.", "The formation energy is relative to hcp Sc (ferromagnetic in r²SCAN, unlike the real metal; the moments lower that metal by about 40 meV per Sc atom), fcc Ir and α-Ga.", "Our list of phases has no other structure of this formula, so none was compared."], "values": {"formation_energy_eV_per_atom": -0.718, "energy_above_hull_meV_per_atom": 50, "cohesive_energy_eV_per_atom": 5.08, "band_gap_eV": 0.0, "states_at_fermi_level_per_eV_per_atom": 0.43, "unenhanced_sommerfeld_coefficient_mJ_per_K2_per_mol_of_atoms": 1.02, "density_g_per_cm3": 10.15, "volume_Å3_per_atom": 16.61, "magnetic_order": "none", "formation_energy_with_spin_orbit_eV_per_atom": -0.707, "band_gap_with_spin_orbit_eV": 0.0, "states_at_fermi_level_with_spin_orbit_per_eV_per_atom": 0.45, "dimensions_of_bonding": 3, "is_polar": true, "nearest_neighbours_Å": {"Ir–Ga": 2.5, "Sc–Ir": 2.64}, "neighbours": {"Sc1": "5 Ir (1 at 2.64, 2 at 2.86 and 2 at 3.06 Å), 8 Ga at 2.98 to 3.17 Å and 2 Sc at 3.51 Å", "Sc2": "4 Ir (2 at 2.85 and 2 at 3.08 Å) and 10 Ga at 2.91 to 3.20 Å", "Ir1": "6 Ga at 2.50 to 2.75 Å and 3 Sc (1 at 2.64 and 2 at 2.85 Å)", "Ir2": "7 Ga at 2.52 to 2.56 Å and 2 Sc at 3.08 Å", "Ir3": "5 Ga at 2.50 to 2.58 Å and 4 Sc (2 at 2.86 and 2 at 3.06 Å)", "Ga1": "3 Ir (2 at 2.51 and 1 at 2.53 Å), 5 Ga (1 at 2.64, 2 at 3.06 and 2 at 3.24 Å) and 4 Sc (1 at 3.03, 1 at 3.08 and 2 at 3.20 Å)", "Ga2": "4 Ir (1 at 2.50, 1 at 2.54 and 2 at 2.56 Å), 5 Ga (1 at 2.72, 2 at 2.95 and 2 at 2.99 Å) and 3 Sc (2 at 3.01 and 1 at 3.04 Å)", "Ga3": "3 Ir at 2.52 Å, 4 Ga (1 at 2.64, 1 at 2.72 and 2 at 2.99 Å) and 3 Sc (2 at 2.91 and 1 at 3.05 Å)", "Ga4": "4 Ir (1 at 2.53, 1 at 2.55 and 2 at 2.75 Å), 5 Ga (1 at 2.87, 2 at 2.95 and 2 at 3.24 Å) and 3 Sc (1 at 3.06 and 2 at 3.17 Å)", "Ga5": "4 Ir (1 at 2.50, 2 at 2.56 and 1 at 2.58 Å), 3 Ga (1 at 2.87 and 2 at 3.06 Å) and 5 Sc (2 at 2.98, 1 at 3.03 and 2 at 3.14 Å)"}, "shortest_distances_of_other_pairs_Å": {"Ir–Ir": 4.0}, "lowest_mixture_of_other_formulas": [{"formula": "Sc6Ir5Ga7", "space_group": "P6_3/mcm", "share_of_atoms": 0.54, "formation_energy_eV_per_atom": -0.943, "structure_is_from": "OQMD"}, {"formula": "Ir3Ga5", "space_group": "P-4n2", "share_of_atoms": 0.32, "formation_energy_eV_per_atom": -0.517, "structure_is_from": "the Materials Project"}, {"formula": "Sc2Ir3Ga9", "space_group": "Cmcm", "share_of_atoms": 0.14, "formation_energy_eV_per_atom": -0.663, "structure_is_by_analogy": true}], "energy_above_that_mixture_meV_per_atom": 50}, "structure": {"cell": {"a": 4.188, "b": 23.794, "c": 6.668}, "sites": [["Sc", "4a", 0, 0.0233, 0], ["Sc", "4a", 0, 0.3214, 0.0985], ["Ir", "4a", 0, 0.1097, 0.7511], ["Ir", "4a", 0, 0.2733, 0.615], ["Ir", "4a", 0, 0.4526, 0.779], ["Ga", "4a", 0, 0.0989, 0.3742], ["Ga", "4a", 0, 0.2053, 0.9083], ["Ga", "4a", 0, 0.2088, 0.316], ["Ga", "4a", 0, 0.3766, 0.5134], ["Ga", "4a", 0, 0.4475, 0.1651]], "relaxed_in": "r²SCAN", "before_relaxation": {"source": "a calculated one from the Alexandria database", "space_group": "Cmc2_1", "cell": {"a": 4.215, "b": 24.136, "c": 6.695}, "sites": [["Sc", "4a", 0, 0.0228, 0], ["Sc", "4a", 0, 0.321, 0.1031], ["Ir", "4a", 0, 0.1098, 0.7549], ["Ir", "4a", 0, 0.2732, 0.6163], ["Ir", "4a", 0, 0.4541, 0.7816], ["Ga", "4a", 0, 0.0989, 0.3748], ["Ga", "4a", 0, 0.2053, 0.9091], ["Ga", "4a", 0, 0.208, 0.3186], ["Ga", "4a", 0, 0.3765, 0.5215], ["Ga", "4a", 0, 0.4467, 0.1669]]}}, "notes_on_the_results": {"notes": ["DFT reaches this structure both by itself and after a learned potential has taken the relaxation's first steps. No distortion of lower symmetry was looked for, except any that an order of spins or orbitals brings, so the crystal may be unstable against one.", "No lower state came from starting with parallel or opposed spins."]}, "run_times": {"relaxation_and_ground_state": ["The learned potential PET-MAD, first guess at the structure, which DFT may not use (20 atoms): 16 s on 4 vCPUs (AMD EPYC).", "Our DFT code, r²SCAN single point, 3 runs (20 atoms): from 41 s (120 k-points, light settings) to 68 s (36 k-points, spin-polarised) on 4 vCPUs (Intel Xeon), summing to 2.9 min.", "Our DFT code, r²SCAN single point, 10 runs: from 19 s (20 atoms, 336 k-points) to 5.3 min (40 atoms, 96 k-points, spin-polarised, light settings) on 16 vCPUs, summing to 11 min.", "Our DFT code, r²SCAN relaxation, 2 runs (20 atoms): 22 s (60 k-points, 4 steps) and 45 s (120 k-points, 7 steps) on 16 vCPUs (Intel Xeon).", "Our DFT code, r²SCAN single point with band energies (20 atoms, 144 k-points, bands at 168 k-points): 82 s on 16 vCPUs (Intel Xeon).", "Our DFT code, r²SCAN single point with density of states (20 atoms, 100 k-points, 800-point k-mesh for the density of states): 74 s on 16 vCPUs (Intel Xeon).", "Our DFT code, r²SCAN+SOC single point with density of states (20 atoms, 100 k-points, 800-point k-mesh for the density of states): 4.3 min on 16 vCPUs (Intel Xeon).", "Together these used 5.4 vCPU-hours."]}}